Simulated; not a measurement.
{"formula": "K2NaSnAs2", "space_group": "Ibam", "property": "plasma frequency and Fermi velocity", "method": {"name": "r²SCAN+rVV10", "program": "The DFT code and BoltzTraP2 26.3.1", "known_error": "In our tests on 28 metals, its plasma frequencies missed the measured ones by 13% in the median and were mostly too high, most of all in the magnets Fe and FeSn, at 1.7 and 2.6 times the measured."}, "notes": ["BoltzTraP2 interpolated the bands from 258 irreducible k-points. The sums over the Fermi surface are at 300 K, without spin–orbit coupling. The plasma frequency is Drude's, unscreened. All electrons are taken to have one mean free path λ, which isn't calculated. Correlations that make electrons heavier are left out."], "values": {"plasma_frequency_eV": 2.11, "rms_fermi_velocity_1e5_m_per_s": 4.48, "resistivity_times_mean_free_path_1e-16_ohm_m2": 50.4, "lowest_plasma_frequency_eV": 0.9, "highest_plasma_frequency_eV": 2.97, "resistivity_times_mean_free_path_along_best_axis_1e-16_ohm_m2": 26.1, "resistivity_times_mean_free_path_along_worst_axis_1e-16_ohm_m2": 316}, "structure": {"cell": {"a": 6.771, "b": 15.311, "c": 6.883}, "sites": [["K", "8j", 0.2389, 0.1759, 0], ["Na", "4a", 0, 0, 0.25], ["Sn", "4b", 0.5, 0, 0.25], ["As", "8j", 0.2282, 0.3962, 0]], "relaxed_in": "r²SCAN+rVV10", "starting_structure": "a calculated one from the Alexandria database"}, "ground_state": {"method": "r²SCAN+rVV10", "program": "dft", "energy_above_hull_meV_per_atom": 83, "magnetic_order": "none"}, "notes_on_the_results": {"notes": ["The plasma frequency is 2.97 eV along c, 1.93 along a and 0.90 along b, with a root mean square of 2.11. On their own k-mesh, these sums have 0.25 states per eV and atom at the Fermi level.", "The resistivity times λ is 26.1 × 10⁻¹⁶ Ω m² along c, 55.2 along a and 316 along b, with a harmonic mean of 50.4."]}, "run_times": {"this_property": ["r²SCAN+rVV10 single point with band energies, 5 runs (12 atoms, 128 k-points): from 18 s (bands at 40 k-points) to 62 s (bands at 320 k-points) on 16 vCPUs (Intel Xeon), summing to 3.0 min.", "BoltzTraP2, band interpolation and Boltzmann transport, 3 runs (12 atoms, 2 bands): from 2 s (110 irreducible k-points) to 3 s (258 irreducible k-points) on 4 vCPUs (AMD EPYC), summing to 8 s.", "Together these used 48 vCPU-minutes."]}}